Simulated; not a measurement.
{"formula": "ZrSe2S", "space_group": "P2_1/m", "property": "relaxed structure and formation energy", "method": {"name": "r²SCAN+rVV10", "program": "dft", "known_error": "On layered crystals in our tests, it missed measured formation enthalpies by 0.08 eV per atom and volumes by 1.9% on average. Its competing phases and elements may have used any of our builds. Put on one zero, their energies agreed within 0.13 meV per atom in nine of ten, but about one magnetic run in fifty ended in another state."}, "notes": ["A learned potential took the relaxation's first steps, and DFT finished it. No distortion of lower symmetry was looked for, except any that an order of spins or orbitals brings, so the crystal may be unstable against one.", "The hull is built from a list of measured and predicted phases of these elements, in the same method. Most of those were relaxed by a learned potential and then loosely by DFT, which in a few left the potential's cell as it was.", "In our tests the cohesive energies of 22 transition metals missed by 0.4 eV per atom on average, and a compound carries its elements' errors in proportion.", "A label such as Se1 counts that element's sites, in the structure's order.", "The formation energy is relative to ω-Zr (lower in r²SCAN+rVV10 than its usual form), trigonal Se and orthorhombic S₈."], "caution": "Some of these results are doubtful; see the notes after them.", "values": {"formation_energy_eV_per_atom": -1.285, "energy_above_hull_meV_per_atom": 45, "cohesive_energy_eV_per_atom": 4.9, "band_gap_eV": 0.83, "gap_is_direct": false, "least_direct_gap_eV": 0.94, "density_g_per_cm3": 4.97, "volume_Å3_per_atom": 23.49, "magnetic_order": "none", "dimensions_of_bonding": 2, "is_polar": false, "nearest_neighbours_Å": {"Se–S": 2.22, "Zr–S": 2.61, "Zr–Se": 2.74}, "neighbours": {"Zr": "2 S at 2.61 Å and 6 Se at 2.74 to 2.85 Å", "Se1": "1 S at 2.22 Å and 2 Zr at 2.76 Å", "Se2": "4 Zr (2 at 2.74, 1 at 2.84 and 1 at 2.85 Å)", "S": "1 Se at 2.22 Å and 2 Zr at 2.61 Å"}, "shortest_distances_of_other_pairs_Å": {"Zr–Zr": 3.73}, "lowest_mixture_of_other_formulas": [{"formula": "ZrSe3", "space_group": "P2_1/m", "share_of_atoms": 0.5, "formation_energy_eV_per_atom": -1.243, "structure_is_from": "the Materials Project"}, {"formula": "ZrSeS2", "space_group": "P2_1/m", "share_of_atoms": 0.5, "formation_energy_eV_per_atom": -1.389, "structure_is_from": "our own calculations"}], "energy_above_that_mixture_meV_per_atom": 31}, "structure": {"cell": {"a": 5.341, "b": 3.728, "c": 9.595, "beta": 100.37}, "sites": [["Zr", "2e", 0.2014, 0.25, 0.342], ["Se", "2e", 0.0626, 0.25, 0.8388], ["Se", "2e", 0.7344, 0.25, 0.4454], ["S", "2e", 0.6404, 0.25, 0.8118]], "relaxed_in": "r²SCAN+rVV10", "before_relaxation": {"source": "a calculated one from the Open Quantum Materials Database", "space_group": "P2_1/m", "cell": {"a": 5.368, "b": 3.749, "c": 9.907, "beta": 97.98}, "sites": [["Zr", "2e", 0.2131, 0.25, 0.3456], ["Se", "2e", 0.035, 0.25, 0.8315], ["Se", "2e", 0.7385, 0.25, 0.4478], ["S", "2e", 0.6133, 0.25, 0.8009]]}}, "notes_on_the_results": {"notes": ["The strongest bonds, judged by their lengths, form layers, and the shortest contact between those is Se–Se at 3.77 Å.", "The crystal lies 45 meV per atom above another structure of this formula, one from OQMD in space group P2_1/m too but with its atoms arranged differently. That structure has a formation energy of −1.330 eV per atom and 22.8 Å³ per atom, and is listed with 8 atoms in its primitive cell. On its own mesh of k-points, that structure's gap is 1.0 eV in r²SCAN+rVV10.", "No moments survive from a start with parallel spins.", "The band gap is indirect, from Γ to the zone-boundary point k = (0.5, 0, −0.5). The least direct gap lies at the zone-boundary point k = (0, 0, 0.5). Here k is in the reciprocal axes of the conventional cell.", "At its size, the gap in r²SCAN+rVV10 is typically 20 to 40% too narrow, by our tests, and can be under half the real one."]}, "run_times": {"relaxation_and_ground_state": ["The learned potential PET-MAD, first guess at the structure, which DFT may not use (8 atoms): 10 s on 4 vCPUs (AMD EPYC).", "r²SCAN+rVV10 single point, 2 runs (8 atoms): 11 s (48 k-points, spin-polarised) and 17 s (256 k-points) on 4 vCPUs (AMD EPYC).", "r²SCAN+rVV10 relaxation, 2 runs (8 atoms): 12 s (210 k-points, 4 steps) and 15 s (96 k-points, 10 steps) on 16 vCPUs (AMD EPYC).", "r²SCAN+rVV10 single point with band energies (8 atoms, 126 k-points, bands at 191 k-points): 7 s on 16 vCPUs (AMD EPYC).", "r²SCAN+rVV10 single point with band energies (8 atoms, 126 k-points, bands at 16 k-points): 12 s on 4 vCPUs (AMD EPYC).", "Together these used 12 vCPU-minutes."]}}